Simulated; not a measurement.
{"formula": "Y3Si5ON9", "space_group": "Pbcm", "property": "spin–orbit splittings at the band edges", "method": {"name": "r²SCAN with spin–orbit coupling", "program": "dft", "known_error": "In our tests on 11 semiconductors with no atom heavier than tellurium, r²SCAN's split-off energies were typically 5% under the measured ones (in Carrier and Wei, arXiv:cond-mat/0403409), while its gaps are usually too narrow, and its spin splittings have had only one test against measurement (Sakano et al., arXiv:1205.3005)."}, "notes": ["The bands, and so the gap, were made self-consistent with spin–orbit coupling, with no atom moved.", "The crystal has an inversion, which with time reversal keeps every level twofold, so no band's spins are split.", "Coordinates of k are in the reciprocal axes of the conventional cell.", "The remaining notes are on the crystal's structure and ground state.", "The gap in r²SCAN is typically 20 to 30% too narrow, by our tests."], "structure": {"cell": {"a": 4.974, "b": 16.15, "c": 10.664}, "sites": [["Y", "4d", 0.2961, 0.204, 0.25], ["Y", "8e", 0.3375, 0.0999, 0.5713], ["Si", "4c", 0.8176, 0.25, 0], ["Si", "4d", 0.2511, 0.83, 0.25], ["Si", "4d", 0.3901, 0.027, 0.25], ["Si", "8e", 0.1042, 0.5762, 0.1037], ["O", "4d", 0.0818, 0.3329, 0.25], ["N", "4a", 0, 0, 0], ["N", "4d", 0.0588, 0.0629, 0.25], ["N", "4d", 0.404, 0.9242, 0.25], ["N", "8e", 0.0231, 0.1706, 0.056], ["N", "8e", 0.3895, 0.7176, 0.621], ["N", "8e", 0.4471, 0.5676, 0.1203]], "relaxed_in": "r²SCAN", "starting_structure": "a measured one from the Crystallography Open Database"}, "values": {"r²SCAN_gap_without_the_coupling_eV": 2.98, "r²SCAN_gap_with_the_coupling_eV": 2.98, "valence_top_at": "zone-boundary point k = (0.5, 0, 0)", "conduction_bottom_at": "Γ", "valence_spin_splitting_meV": 0, "valence_spin_splitting_coefficient_α_eV_Å": 0, "conduction_spin_splitting_meV": 0, "conduction_spin_splitting_coefficient_α_eV_Å": 0}, "measured": ["Measured: band gap 4.0 eV (powder)."], "ground_state": {"method": "r²SCAN", "program": "dft", "energy_above_hull_meV_per_atom": 0, "magnetic_order": "none"}, "notes_on_the_results": {"notes": ["Without the coupling, neither edge is a threefold level that lies clear of the other bands, so no split-off energy is given."]}, "run_times": {"this_property": ["r²SCAN+SOC single point with band energies (72 atoms, 16 k-points, with a search for the band edges over many further k-points): 72 s on 16 vCPUs (AMD EPYC)."]}}